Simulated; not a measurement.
{"step": "TaH2(NH3)Cp2* → TaH2Cp2* + NH3*", "abbreviations": {"Cp": "cyclopentadienyl, C5H5"}, "face": "ε-TaN(10-11)", "about": "Part of a network of reactions for the thermal atomic layer deposition of TaN on itself. The slab was cut from the crystal at rev-vdW-DF2's lattice (a = 5.210, c = 2.913 Å), and is 9.2 Å thick, with its lowest 58% of atoms held and N outermost. In rev-vdW-DF2 it had the lowest surface energy of 12 endings with the film's own formula, of 4 low-index faces that aren't polar, each in its smallest cell. In rev-vdW-DF2's tests of this slab with Cl, CO and an adatom, a finer k-mesh than the energies' moved an energy of adsorption by up to 0.02 eV (0.7%), a wider cell (where the site was the same) by 0.006 eV (0.3%), and more held layers by 0.03 eV (1.1%), where the percentages are of those energies' mean size. Vibrations are taken on a rigid slab, so by the reduced mass the stretch of a bond to one of its N, other than H's, can be a quarter or more too low. The film is taken to be this form of the crystal, though it may grow in another, or be amorphous.", "method": "Plane-wave PAW DFT in our DFT code. rev-vdW-DF2 made the structures and vibrations, from starts that learned potentials proposed, and r²SCAN+rVV10, optB88-vdW and RPBE are single points on those structures. optB88-vdW is close kin to rev-vdW-DF2, so their agreement shows little, and RPBE has no dispersion, so it binds large fragments too weakly. A star marks what is adsorbed. Each fragment is alone in its cell on a clean face, where a film that grows is crowded and rough. Energies are electronic, with no zero-point energy unless they say so. The slab is Ta84N84, with its lowest 98 atoms held, in a cell of 1.96 nm² by 27.5 Å, with a dipole correction. Its k-mesh is 2×2 shifted for structures and 2×2 shifted for energies, which are extrapolated from a Gaussian smearing of 0.2 eV. Each energy had a search for lower electronic states. rev-vdW-DF2's also tested for a magnet, and the other methods have spin only where it found one. Wavenumbers are with the slab held still, so by the reduced mass the stretch of a bond to one of its atoms is too low, by up to about half where that atom is much the lighter. Reactants and products are each at their lowest found, and apart, from runs that aren't among those timed here. Atoms count as bonded within 1.22 times the sum of their covalent radii plus 0.1 Å, and hollows of different stacking aren't told apart.", "search": "The learned potential PET-MAD began 18 scans and 40 guesses with the bonds half made, and refined the lowest, which it also tried at 24 other places. Another learned potential climbed from 32 copies of the lowest tops. DFT tried 3 of the lowest paths, and a lower one may exist. Moves between sites and conformers are taken to be faster than the step. One calculator jumped between all these structures, which is the likely cause of any warning on its trajectory's energy.", "known_errors": ["Against 15 barriers of small molecules on Ru, Rh, Ir and NiAl, derived from measurements (three are those of functionals that match molecular beams, one of them RPBE), the mean absolute error was 0.41 eV (46% of the mean size) in rev-vdW-DF2, 0.50 (55%) in r²SCAN+rVV10, 0.35 (39%) in optB88-vdW and 0.16 (18%) in RPBE. On average rev-vdW-DF2 put the 7 from the gas 0.56 eV (77%) too low, the 5 splittings on the surface 0.29 eV (31%) too low and the 3 recombinations 0.28 eV (22%) too high. In rev-vdW-DF2, 29 differences between them of over 0.2 eV (0.87 on average) were 58% off, and 86% had the right sign. So rev-vdW-DF2 missed our pass mark (0.2 eV and 25%, with differences under 50% off and 85% right in sign). RPBE met it. Trends between faces are barely tested. No measured case had a halogen, a precursor or a large ligand, or was on Mo or a silicide.", "In all 26 whole reactions that were checked against tabulated enthalpies (of metal halides, carbonyls and RuO₄), all four methods put the way from the gaseous precursor to the film too far uphill, by a mean 1.6 to 1.9 eV a molecule (47% to 57% of the mean size). Their spread doesn't show this error, and how it's shared among the steps is unknown.", "A random 162 steps were searched again on PET-MAD alone, about three times as hard and from another seed. In rev-vdW-DF2 its top was over 0.1 eV lower (about 14% of a typical barrier) in 24, and that much higher in 11. Only 10 of the lower ones were converged saddles that lead to the products, and those were at most 0.5 eV lower.", "As a test of the program alone, VASP made r²SCAN+rVV10 single points on the same structures for 1099 steps of smaller fragments without spin. Its barriers differed from our DFT code's by a mean 0.004 eV (0.6% of their mean size), and by at most 0.03."], "outcome": "The top is a saddle that was converged on DFT's forces, with a negative curvature along its mode. DFT relaxations from its two sides gave the structures before and after it. Those could stop at 0.05 eV/Å, so either may be a shelf and no true minimum.", "top_above_the_reactants_eV": {"rev-vdW-DF2": 0.71, "r²SCAN+rVV10": 0.76, "optB88-vdW": 0.68, "RPBE": 0.44, "range": "0.32 eV, 49% of their mean size (0.08 eV without RPBE)"}, "reaction_energy_eV": {"rev-vdW-DF2": -1.4, "r²SCAN+rVV10": -1.56, "optB88-vdW": -1.34, "RPBE": -1.15, "range": "0.41 eV, 30% of their mean size (0.22 eV without RPBE)", "signs": "agree"}, "rates": {"about": "By transition-state theory, at kT/h over the highest in free energy of the top and the two sides, with no tunnelling, diffusion or count of equivalent paths. Where two fragments meet, a constant is per site, and is to be multiplied by both coverages. The adsorbate's atoms vibrate harmonically on a rigid slab, with imaginary modes and those under 50 cm⁻¹ raised to that, which understates the entropy of what is loosely bound.", "°C": [200, 300, 400], "forward": {"rev-vdW-DF2_zero_point_change_to_the_top_eV": -0.11, "rev-vdW-DF2_prefactor_over_the_top_at_300_°C_per_s": "4.1e+14", "log10_rate_constant_per_s": {"rev-vdW-DF2": [8.1, 9.4, 10.3], "r²SCAN+rVV10": [7.6, 8.9, 9.9], "optB88-vdW": [8.4, 9.6, 10.5], "RPBE": [11.0, 11.8, 12.3], "range": [3.4, 2.9, 2.4], "range_without_RPBE": [0.8, 0.7, 0.6]}}, "backward": {"rev-vdW-DF2_zero_point_change_to_the_top_eV": -0.1, "rev-vdW-DF2_prefactor_over_the_top_at_300_°C_per_s": "8.1e+13", "log10_rate_constant_per_s": {"rev-vdW-DF2": [-7.5, -3.7, -1.0], "r²SCAN+rVV10": [-9.8, -5.5, -2.6], "optB88-vdW": [-6.6, -2.9, -0.3], "RPBE": [-2.0, 0.8, 2.9], "range": [7.8, 6.3, 5.5], "range_without_RPBE": [3.2, 2.6, 2.3]}}}, "in_rev-vdW-DF2": {"apart": {"TaH2(NH3)Cp2*": "Ta to 1 N and 2 Ta; C to 1 Ta (×3); C to 2 Ta; H to 1 Ta (×2)", "TaH2Cp2*": "Ta to 2 N and 4 Ta; C to 2 Ta; C to 3 Ta; H to 1 Ta (×3); C to 1 Ta (×2)", "NH3*": "N to 1 Ta"}, "along_the_path": {"before": {"eV_against_the_top_on_the_structures_mesh": -0.7, "parting_Ta1–N24_Å": 2.33, "bonded": "Ta to 1 N and 2 Ta; C to 1 Ta (×3); C to 2 Ta; H to 1 Ta (×2)"}, "top": {"eV_against_the_top_on_the_structures_mesh": 0.0, "parting_Ta1–N24_Å": 3.8, "bonded": "Ta to 1 N and 2 Ta; C to 1 Ta (×3); C to 2 Ta; H to 1 Ta (×2)"}, "after": {"eV_against_the_top_on_the_structures_mesh": -1.24, "parting_Ta1–N24_Å": 6.05, "bonded": "Ta to 1 N and 2 Ta; C to 1 Ta (×3); C to 2 Ta; H to 2 Ta; H to 1 Ta; N to 1 Ta"}}, "at_the_top": {"bonds_to_the_slab_Å": {"Ta1–N(s)": [2.02], "Ta1–Ta(s)": [3.02, 3.06], "C12–Ta(s)": [2.33], "C14–Ta(s)": [2.31, 2.66], "C18–Ta(s)": [2.67], "C20–Ta(s)": [2.4], "H22–Ta(s)": [1.95], "H23–Ta(s)": [1.97]}, "own_bonds_Å": {"Ta1–C2": 2.39, "Ta1–C4": 2.44, "C2–C4": 1.43, "Ta1–C6": 2.47, "C4–C6": 1.42, "Ta1–C8": 2.45, "C6–C8": 1.43, "Ta1–C10": 2.41, "C2–C10": 1.42, "C8–C10": 1.42, "C12–C14": 1.51, "Ta1–C16": 2.28, "C14–C16": 1.54, "C16–C18": 1.51, "C12–C20": 1.44, "C18–C20": 1.4, "Ta1–H22": 1.94, "Ta1–H23": 1.89}, "bader_charge_e": -0.77, "bader_charges_e": {"Ta1": 1.83, "C2": -0.17, "C4": -0.13, "C6": -0.16, "C8": -0.16, "C10": -0.14, "C12": -0.33, "C14": -0.38, "C16": -0.3, "C18": -0.14, "C20": -0.14, "N24": -1.03}, "work_function_eV": {"clean": 4.27, "with_it": 3.55}, "d_band_centre_of_the_bonded_atoms_when_clean_eV": 0.9, "largest_move_of_a_slab_atom_Å": 0.2, "wavenumbers_cm-1": "65i 50 54 58 76 89 114 120 128 138 149 167 205 214 249 252 285 302 312 313 378 439 546 567 583 590 645 711 735 779 785 793 811 812 826 830 858 883 885 892 922 961 978 994 1007 1009 1026 1054 1059 1063 1075 1078 1101 1109 1154 1232 1252 1263 1326 1339 1354 1363 1402 1408 1414 1421 1597 1610 2667 2792 3048 3077 3107 3124 3135 3137 3154 3159 3313 3420 3456", "structure_Å": "Ta1 0.00 0.00 1.65; C2 -0.33 -0.26 4.01; H3 0.52 -0.58 4.62; C4 -1.29 -1.11 3.40; H5 -1.31 -2.20 3.44; C6 -2.22 -0.30 2.70; H7 -3.10 -0.65 2.16; C8 -1.83 1.07 2.88; H9 -2.35 1.95 2.50; C10 -0.67 1.09 3.70; H11 -0.14 1.97 4.03; C12 3.86 2.54 1.31; H13 4.94 2.49 1.50; C14 2.99 1.31 1.12; H15 3.52 0.37 1.39; C16 1.71 1.48 1.96; H17 1.93 1.08 2.99; C18 1.71 2.99 2.08; H19 0.88 3.58 2.48; C20 3.00 3.50 1.96; H21 3.30 4.50 2.25; H22 -1.12 1.06 0.48; H23 0.10 -1.87 1.39; N24 3.19 -1.83 2.60; H25 2.37 -2.44 2.67; H26 3.71 -1.91 3.48; H27 3.77 -2.27 1.87; Ta(s) -0.33 0.69 -1.27; Ta(s) 0.56 -2.09 -0.52; N(s) 1.12 -0.19 -0.02; Ta(s) 2.57 3.45 -0.40; Ta(s) 2.95 0.14 -0.86"}}, "notes": ["Whatever has over nine atoms other than H is in a wider cell than the rest. Each energy is taken against its own cell's clean slab."], "doubts": ["Some of these results are doubtful; see the notes after them."], "notes_on_the_results": {"doubts": ["TaH2(NH3)Cp2* has a ring that lies on the slab, and holds its Ta by only one carbon, so it's well on the way to splitting.", "TaH2Cp2* has a ring that lies on the slab, and holds its Ta by only one carbon, so it's well on the way to splitting."]}, "run_times": ["a search for a fragment's poses with the learned potential PET-MAD (195 atoms): 3,911 s on 16 vCPUs (Intel Xeon).", "a search for a step's saddles with the learned potential PET-MAD (195 atoms): 3,308 s on 16 vCPUs (AMD EPYC).", "rev-vdW-DF2 search for a saddle and its ends in our DFT code, with the learned potential PET-MAD choosing the steps, 2 runs (195 atoms): 6,716 to 20,464 s each on 16 vCPUs (Intel Xeon).", "rev-vdW-DF2 relaxation of a slab in our DFT code (168 atoms): 202 s on 16 vCPUs (Intel Xeon).", "a run of our DFT code that needed more memory, 2 runs (168 to 195 atoms): 312 to 355 s each on 16 vCPUs (AMD EPYC).", "rev-vdW-DF2 single point on a slab in our DFT code, with a search for lower electronic states, 2 runs (168 to 195 atoms): 681 to 890 s each on 32 vCPUs (AMD EPYC).", "r²SCAN+rVV10 single point on a slab in our DFT code, with a search for lower electronic states, 2 runs (168 to 195 atoms): 625 to 1,000 s each on 16 vCPUs (AMD EPYC, Intel Xeon).", "optB88-vdW single point on a slab in our DFT code, with a search for lower electronic states, 2 runs (168 to 195 atoms): 239 to 496 s each on 16 vCPUs (AMD EPYC, Intel Xeon).", "RPBE single point on a slab in our DFT code, with a search for lower electronic states, 2 runs (168 to 195 atoms): 282 to 431 s each on 16 vCPUs (AMD EPYC, Intel Xeon).", "rev-vdW-DF2 single point on a slab in our DFT code, with a search for lower electronic states (168 atoms): 192 s on 16 vCPUs (AMD EPYC).", "searches for saddles and their ends with a learned potential, and not DFT (195 atoms): 43 s on one shared H100.", "rev-vdW-DF2 force constants of an adsorbate by finite differences in our DFT code, 5 runs (195 atoms): 3,899 to 10,899 s each on 16 vCPUs (AMD EPYC, Intel Xeon)."]}